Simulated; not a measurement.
{"formula": "AuAl5Te8", "space_group": "P-42m", "property": "second-order optical susceptibility", "method": {"name": "r²SCAN perturbation theory to third order, for the electrons at low frequency with the ions held, on the structure from r²SCAN+rVV10", "program": "The DFT code, with our own scripts for the figures over directions", "known_error": "In our tests on CdTe, ZnGeP₂, GaAs and ZnO, whose gaps in r²SCAN are under 1.5 eV, the largest entries were 1.2, 1.2, 1.35 and 3.2 times those measured with infrared light (ZnO's by Zu et al., arXiv:2304.14532), and a smaller entry was far rougher."}, "notes": ["The response has local fields but no excitons, and keeps r²SCAN's own gap, which is about 1.2 eV on its k-mesh, though a mesh can miss the band edges.", "d is half of χ⁽²⁾, in Voigt's notation with x, y and z along a, b and c. Symmetry, and Kleinman's at low frequency, gives the entries that aren't listed, and all change sign in the inverted crystal.", "A powder's d is Kurtz and Perry's root mean square over orientations, which ignores phase matching. The largest d is a size, without its sign.", "Miller's ratio is the powder's d over the cube of the mean linear susceptibility.", "A direction in square brackets is a lattice vector's.", "The values leave out spin–orbit coupling.", "The remaining notes are on the crystal's structure and ground state.", "Without spin–orbit coupling, a narrow gap in r²SCAN+rVV10 of a compound of Sb, Te, Hg or Tl can be too wide as well as too narrow."], "values": {"powder_d_pm_per_V": 34.5, "largest_d_with_pump_and_harmonic_polarised_alike_pm_per_V": 47.2, "light_polarised_for_that_d": "along [221]", "d_pm_per_V": {"d14": -40.9}, "refractive_indices_for_light_polarised": {"across c": 2.815, "along c": 2.876}, "miller_ratio_pm_per_V": 0.099}, "structure": {"cell": {"a": 5.936, "c": 12.207}, "sites": [["Au", "1a", 0, 0, 0], ["Al", "1b", 0.5, 0.5, 0.5], ["Al", "4m", 0, 0.5, 0.2493], ["Te", "4n", 0.2324, 0.2324, 0.3861], ["Te", "4n", 0.2703, 0.2703, 0.8759]], "relaxed_in": "r²SCAN+rVV10", "starting_structure": "a guess, made by putting other elements into a structure that a learned potential had relaxed, and scaling its cell"}, "ground_state": {"method": "r²SCAN+rVV10", "program": "dft", "energy_above_hull_meV_per_atom": 17, "magnetic_order": "none"}, "run_times": {"this_property": ["r²SCAN DFPT Raman tensors and χ⁽²⁾ with their ground state (14 atoms, 32 k-points, 196-point k-mesh for the density and further k-points of its own for the field's response): 20 min on 16 vCPUs (Intel Xeon)."]}}